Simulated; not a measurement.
{"formula": "FeCr2TiO6", "space_group": "P1", "property": "magnetic ordering temperature, exchange couplings and magnons", "method": {"name": "r²SCAN+U (U = 2.5 eV on Fe, 1 eV on Cr and 1.4 eV on Ti) fit to collinear orders' energies, with a classical Monte Carlo", "program": "The DFT code and UppASD 6.0.2", "known_error": "On oxides and fluorides with a U it was mostly too low, and came within a quarter of the measured ordering temperature for 7 of 9 in our first test but only 1 of 11 in a second, where it gave 0.1 to 2 times the measured one, and it was far too high for a ferromagnetic iodide."}, "notes": ["The couplings are from the energies of collinear orders, with the relaxed crystal held. 27 runs were made, in cells of up to 20 atoms. The k-meshes have 54 to 108 points.", "In a ferrimagnet the Curie–Weiss temperature describes only the susceptibility far above the transition, and says little about the transition itself.", "The Curie–Weiss temperature is much rougher than an ordering temperature, and can have the wrong sign where couplings compete.", "A coupling's neighbours are the number of such pairs that an atom of its first site has, on average.", "With a U the couplings and magnons may still be too strong. Classical spins order too low, which can hide that in the temperature.", "An element's sites are numbered as they come in the structure.", "The remaining notes are on the crystal's structure and ground state.", "In our tests on oxides, the gap in r²SCAN with a U missed measured ones by 0.5 eV on average, and was about as often too wide as too narrow.", "r²SCAN+U can choose the wrong magnetic order, or give one to a crystal that really has none.", "With a U, an order of the d orbitals can distort a crystal far more than it really does."], "caution": "Some of these results are doubtful; see the notes after them.", "values": {"curie_temperature_K": 88, "mean_field_temperature_K": 146, "curie_weiss_temperature_K": -95, "model_keeps_the_order": true, "magnon_bandwidth_meV": 29, "spin_wave_stiffness_meV_Å2": 66, "exchange_stiffness_pJ_per_m": 0.53, "mean_spins_with_what_they_induce_μB": {"Fe": 4.0, "Cr2": 3.0, "Cr1": 3.0}, "chief_couplings": [{"pair": "Fe–Cr2", "distance_Å": 2.85, "neighbours": 1, "spins": "opposed", "J_meV": -3.1}, {"pair": "Fe–Cr2", "distance_Å": 3.36, "neighbours": 1, "spins": "opposed", "J_meV": -11.1}, {"pair": "Fe–Cr2", "distance_Å": 3.41, "neighbours": 2, "spins": "opposed", "J_meV": -8.9}, {"pair": "Fe–Cr1", "distance_Å": 2.97, "neighbours": 2, "spins": "opposed", "J_meV": -8.1}, {"pair": "Fe–Cr1", "distance_Å": 2.97, "neighbours": 1, "spins": "opposed", "J_meV": 5.7}, {"pair": "Cr2–Cr1", "distance_Å": 3.71, "neighbours": 2, "spins": "parallel", "J_meV": 2.7}, {"pair": "Cr2–Cr1", "distance_Å": 3.71, "neighbours": 1, "spins": "parallel", "J_meV": 1.4}, {"pair": "Cr2–Cr1", "distance_Å": 3.73, "neighbours": 1, "spins": "parallel", "J_meV": 3.5}]}, "structure": {"cell": {"a": 5.038, "b": 5.055, "c": 5.404, "alpha": 62.57, "beta": 62.73, "gamma": 60.21}, "sites": [["Fe", "1a", 0, 0, 0], ["Cr", "1a", 0.2956, 0.2964, 0.1195], ["Cr", "1a", 0.7942, 0.7945, 0.6225], ["Ti", "1a", 0.4947, 0.4991, 0.5145], ["O", "1a", 0.0928, 0.4162, 0.8236], ["O", "1a", 0.2013, 0.8897, 0.3395], ["O", "1a", 0.417, 0.6742, 0.8289], ["O", "1a", 0.5688, 0.2026, 0.3475], ["O", "1a", 0.678, 0.0886, 0.829], ["O", "1a", 0.8884, 0.5675, 0.3465]], "relaxed_in": "r²SCAN+U (U = 2.5 eV on Fe, 1 eV on Cr and 1.4 eV on Ti)", "starting_structure": "a calculated one from the Alexandria database"}, "ground_state": {"method": "r²SCAN+U", "program": "dft", "energy_above_hull_meV_per_atom": 48, "magnetic_order": "ferrimagnetic"}, "notes_on_the_results": {"notes": ["They are fitted to E = −Σ J e·e over pairs of unit vectors, so a positive J favours parallel spins. There are 16 couplings, out to 5.0 Å, which take in those of longer bonds. Of the couplings, 5 are too small to tell from none, and taken as none. The fit misses the energies by 0.38 meV per spin, where those energies span 29 meV per spin. So large a misfit could hide weak couplings that matter, so the results are rough.", "All of one atom's couplings add up to: Fe +42.6, Cr2 +42.2, Cr1 +20.8 meV. In such a sum each counts as positive where it favours this order. In the model, parallel spins lie 28 meV per spin above this order, with the structure held.", "In the model this order is stable against every small turn, so no spiral, canting or other order lies lower.", "The magnons are from linear spin-wave theory without anisotropy. Their stiffness is the geometric mean of three principal values that run from 6.1 to 270 meV Å².", "With the same couplings, quantum spins that all had one S would have mean-field and Curie–Weiss temperatures (S + 1)/S times as large as these classical ones. But the model's moments differ in size, and if the real spins do too, no such factor holds.", "The remaining notes are on the crystal's structure and ground state.", "The crystal's structure is within 0.1 Å of space group R3.", "The crystal's relaxation began in space group R3 with 10 atoms in the primitive cell, and didn't keep that symmetry."]}, "run_times": {"this_property": ["r²SCAN+U single point, 4 runs (10 atoms, 108 k-points, spin-polarised): 29 to 98 s each on 4 vCPUs (AMD EPYC), summing to 4.8 min.", "r²SCAN+U single point, 23 runs (20 atoms, spin-polarised): from 22 s (54 k-points) to 85 s (60 k-points) on 16 vCPUs, summing to 14 min.", "UppASD, classical Heisenberg Monte Carlo temperature scan with the model's ground state and spin waves (3 spins and 11 couplings per cell, supercells of some thousands of spins): 28 s on 16 vCPUs (AMD EPYC).", "Together these used 4.3 vCPU-hours."]}}